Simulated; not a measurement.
{"formula": "In3VO6", "space_group": "R-3", "property": "infrared spectrum", "method": {"name": "r²SCAN+U (U = 1 eV on V), from the harmonic vibrations at Γ and the Born charges, with those charges from Berry phases, and with the electronic permittivity in PBEsol+U (U = 2.4 eV on V)", "program": "dft", "known_error": "In our tests of r²SCAN on 200 measured infrared and Raman lines of 41 crystals, half of the frequencies were within 1.6% and nine in ten within 7%, soft ones worst, but no intensity was compared with a measurement; none of those tests was on a magnet."}, "notes": ["Those differ slightly, which adds to the error of any difference between the runs, and can by itself fail a check.", "By symmetry, the optical modes are 9Ag + 9Eg, seen in Raman spectra alone; and 10Au + 10Eu, seen in infrared spectra alone.", "Only a few kinds of bond are examined in naming a mode's motion, so it may also stretch others.", "The lines are at their harmonic, transverse frequencies. Stability away from Γ wasn't calculated. Intensities are areas, averaged over directions and for a mole of the formula as it's written. A relative one has the largest as 100, and is null where symmetry forbids the line. Brackets give the direction of the field that is absorbed. Only the main shares of the kinetic energy are given.", "The remaining notes are on the crystal's structure and ground state.", "In our tests on oxides, the gap in r²SCAN with a U missed measured ones by 0.5 eV on average, and was about as often too wide as too narrow.", "r²SCAN+U can choose the wrong magnetic order, or give one to a crystal that really has none."], "caution": "The crystal's structure or ground state is in some doubt; see the notes after the results.", "structure": {"cell": {"a": 9.013, "c": 10.575}, "sites": [["In", "18f", 0.0421, 0.2676, 0.2061], ["V", "3a", 0, 0, 0], ["V", "3b", 0, 0, 0.5], ["O", "18f", 0.0246, 0.2061, 0.4023], ["O", "18f", 0.0261, 0.186, 0.8807]], "relaxed_in": "r²SCAN+U (U = 1 eV on V)", "starting_structure": "a calculated one from the Alexandria database"}, "values": {"infrared_active_lines": 20, "strongest_line_cm-1": 399, "its_intensity_km_per_mol": 1760, "total_intensity_km_per_mol": 7390, "highest_polar_longitudinal_frequency_cm-1": 636, "lines": [{"frequency_cm-1": 91, "symmetry": "Eg", "relative_intensity": null, "raman_active": true, "kinetic_energy": "O 66%, In 34%"}, {"frequency_cm-1": 100, "symmetry": "Eu (⊥ c)", "relative_intensity": 0, "raman_active": false, "kinetic_energy": "In 82%"}, {"frequency_cm-1": 112, "symmetry": "Au (∥ c)", "relative_intensity": 0, "raman_active": false, "kinetic_energy": "In 83%"}, {"frequency_cm-1": 134, "symmetry": "Ag", "relative_intensity": null, "raman_active": true, "kinetic_energy": "In 95%"}, {"frequency_cm-1": 143, "symmetry": "Eg", "relative_intensity": null, "raman_active": true, "kinetic_energy": "In 91%"}, {"frequency_cm-1": 150, "symmetry": "Ag", "relative_intensity": null, "raman_active": true, "kinetic_energy": "In 96%"}, {"frequency_cm-1": 155, "symmetry": "Eu (⊥ c)", "relative_intensity": 0, "raman_active": false, "kinetic_energy": "In 75%, V 17%"}, {"frequency_cm-1": 169, "symmetry": "Au (∥ c)", "relative_intensity": 0, "raman_active": false, "kinetic_energy": "In 79%"}, {"frequency_cm-1": 194, "symmetry": "Eg", "relative_intensity": null, "raman_active": true, "kinetic_energy": "In 69%, O 31%"}, {"frequency_cm-1": 206, "symmetry": "Ag", "relative_intensity": null, "raman_active": true, "kinetic_energy": "In 96%"}, {"frequency_cm-1": 222, "symmetry": "Eg", "relative_intensity": null, "raman_active": true, "kinetic_energy": "In 93%"}, {"frequency_cm-1": 241, "symmetry": "Au (∥ c)", "relative_intensity": 1, "raman_active": false, "kinetic_energy": "V 81%"}, {"frequency_cm-1": 266, "symmetry": "Eu (⊥ c)", "relative_intensity": 30, "raman_active": false, "kinetic_energy": "O 39%, V 33%, In 28%"}, {"frequency_cm-1": 278, "symmetry": "Au (∥ c)", "relative_intensity": 20, "raman_active": false, "kinetic_energy": "O 51%, In 33%, V 16%"}, {"frequency_cm-1": 279, "symmetry": "Eu (⊥ c)", "relative_intensity": 15, "raman_active": false, "kinetic_energy": "V 50%, O 27%, In 22%"}, {"frequency_cm-1": 296, "symmetry": "Eg", "relative_intensity": null, "raman_active": true, "kinetic_energy": "O 96%"}, {"frequency_cm-1": 310, "symmetry": "Ag", "relative_intensity": null, "raman_active": true, "kinetic_energy": "O 99%", "motion": "stretches In–O"}, {"frequency_cm-1": 321, "symmetry": "Eu (⊥ c)", "relative_intensity": 3, "raman_active": false, "kinetic_energy": "O 77%"}, {"frequency_cm-1": 337, "symmetry": "Au (∥ c)", "relative_intensity": 1, "raman_active": false, "kinetic_energy": "O 96%", "motion": "stretches In–O"}, {"frequency_cm-1": 346, "symmetry": "Eg", "relative_intensity": null, "raman_active": true, "kinetic_energy": "O 97%", "motion": "stretches In–O"}, {"frequency_cm-1": 361, "symmetry": "Ag", "relative_intensity": null, "raman_active": true, "kinetic_energy": "O 99%", "motion": "stretches In–O"}, {"frequency_cm-1": 366, "symmetry": "Eu (⊥ c)", "relative_intensity": 50, "raman_active": false, "kinetic_energy": "O 86%"}, {"frequency_cm-1": 368, "symmetry": "Au (∥ c)", "relative_intensity": 30, "raman_active": false, "kinetic_energy": "O 50%, V 47%", "motion": "stretches V–O and In–O"}, {"frequency_cm-1": 399, "symmetry": "Eu (⊥ c)", "relative_intensity": 100, "raman_active": false, "kinetic_energy": "O 59%, V 38%"}, {"frequency_cm-1": 402, "symmetry": "Au (∥ c)", "relative_intensity": 2, "raman_active": false, "kinetic_energy": "O 93%", "motion": "stretches In–O"}, {"frequency_cm-1": 422, "symmetry": "Ag", "relative_intensity": null, "raman_active": true, "kinetic_energy": "O 96%"}, {"frequency_cm-1": 430, "symmetry": "Au (∥ c)", "relative_intensity": 53, "raman_active": false, "kinetic_energy": "O 83%", "motion": "stretches V–O and In–O"}, {"frequency_cm-1": 435, "symmetry": "Eg", "relative_intensity": null, "raman_active": true, "kinetic_energy": "O 97%", "motion": "stretches In–O"}, {"frequency_cm-1": 454, "symmetry": "Ag", "relative_intensity": null, "raman_active": true, "kinetic_energy": "O 97%", "motion": "stretches In–O"}, {"frequency_cm-1": 455, "symmetry": "Eu (⊥ c)", "relative_intensity": 59, "raman_active": false, "kinetic_energy": "O 86%", "motion": "stretches In–O"}, {"frequency_cm-1": 505, "symmetry": "Au (∥ c)", "relative_intensity": 16, "raman_active": false, "kinetic_energy": "O 89%", "motion": "stretches In–O"}, {"frequency_cm-1": 510, "symmetry": "Eu (⊥ c)", "relative_intensity": 11, "raman_active": false, "kinetic_energy": "O 92%", "motion": "stretches V–O and In–O"}, {"frequency_cm-1": 533, "symmetry": "Eg", "relative_intensity": null, "raman_active": true, "kinetic_energy": "O 98%", "motion": "stretches In–O"}, {"frequency_cm-1": 579, "symmetry": "Eu (⊥ c)", "relative_intensity": 15, "raman_active": false, "kinetic_energy": "O 95%", "motion": "stretches In–O"}, {"frequency_cm-1": 585, "symmetry": "Au (∥ c)", "relative_intensity": 11, "raman_active": false, "kinetic_energy": "O 97%", "motion": "stretches In–O and V–O"}, {"frequency_cm-1": 591, "symmetry": "Eg", "relative_intensity": null, "raman_active": true, "kinetic_energy": "O 99%", "motion": "stretches In–O"}, {"frequency_cm-1": 635, "symmetry": "Ag", "relative_intensity": null, "raman_active": true, "kinetic_energy": "O 99%", "motion": "stretches In–O and V–O"}, {"frequency_cm-1": 663, "symmetry": "Ag", "relative_intensity": null, "raman_active": true, "kinetic_energy": "O 99%", "motion": "stretches In–O and V–O"}]}, "ground_state": {"method": "r²SCAN+U", "program": "dft", "energy_above_hull_meV_per_atom": 31, "magnetic_order": "ferromagnetic", "kind_of_order_is_decided_in_this_method": false}, "notes_on_the_results": {"notes": ["HSE06 gave no electronic permittivity. In HSE06 this magnet came out with no gap, or almost none. Its states weren't searched in that functional, so that needn't be the lowest. So PBEsol stood in for HSE06, with a U of 2.4 eV on V. In our tests PBEsol+U's value was 8 to 34% above HSE06's in seven magnets, and 81% in one with a narrow gap, so it doesn't compare well with another crystal's in HSE06.", "The Born charges, as means over directions and each element's atoms, are 3.35 for In, 3.47 for V and −2.26 for O. A line's dipole needn't follow from the mean Born charges, since their principal values run from 2.76 to 4.22 for V and from −2.94 to −1.68 for O.", "The remaining notes are on the crystal's structure and ground state.", "The magnetic order is undecided, since the lowest states are too close to rank with confidence.", "The gap depends on the order: in r²SCAN+U and on the same k-points, another state, with a net moment of 1.0 μB per formula unit, has a gap that is 0.13 eV wider."]}, "run_times": {"this_property": ["r²SCAN+U finite-difference Γ-point phonons with their ground state (20 atoms, 160 k-points, spin-polarised): 26 min on 16 vCPUs (AMD EPYC).", "r²SCAN+U single point with Berry-phase polarisation, 21 runs (20 atoms, 6×6×6 k-mesh, spin-polarised): 99 s to 7.6 min each on 16 vCPUs (AMD EPYC), summing to 98 min.", "HSE06 single point (20 atoms, 32 k-points, spin-polarised): 2.0 min on 16 vCPUs (AMD EPYC).", "PBEsol+U single point (20 atoms, 54 k-points, spin-polarised): 40 s on 4 vCPUs (Intel Xeon Platinum 8259CL).", "PBEsol+U search for the lowest filling of the orbitals, 2 runs (20 atoms, 3×3×3 k-mesh, spin-polarised, light settings): 17 s to 12 min each on 4 vCPUs.", "PBEsol+U single point, 7 runs (20 atoms, spin-polarised): from 12 s (3×3×3 k-mesh, light settings) to 61 s (54 k-points) on 4 vCPUs, summing to 3.1 min.", "PBEsol+U single point (20 atoms, 160 k-points, spin-polarised): 21 s on 16 vCPUs (AMD EPYC).", "PBEsol+U single point with band energies, 2 runs (20 atoms, 160 k-points, spin-polarised): 26 s (bands at 14 k-points) and 46 s (bands at 221 k-points) on 16 vCPUs (AMD EPYC).", "PBEsol+U DFPT permittivity and Born charges with their ground state (20 atoms, 160 k-points, 1,200-point k-mesh for the field's response in a reduced basis, spin-polarised): 26 min on 32 vCPUs (Intel Xeon).", "Together these used 49 vCPU-hours."]}}